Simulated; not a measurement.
{"formula": "TiNiPt2", "space_group": "I4/mmm", "property": "Bader charges", "method": {"name": "r²SCAN, with Bader's analysis of the density", "program": "our DFT code", "known_error": "In our tests on over 100 crystals, our DFT code's and VASP's mean charges of an element differed by 0.01 e in the median, and by about 0.3 e at most, in perchlorates, where our DFT code's match a calculation with all the electrons."}, "notes": ["A Bader charge is not an oxidation state: in a salt it's usually smaller, and in an alloy it also counts how the atoms share the space.", "Our own script averages the atoms' charges, and gives any maximum of the density on a bond between two like atoms of a non-metal or metalloid to those atoms.", "Electrons between the atoms, as in an electride, count as an atom's unless the density has a maximum there.", "The values leave out spin–orbit coupling."], "structure": {"cell": {"a": 3.856, "c": 7.517}, "sites": [["Ti", "2a", 0, 0, 0], ["Ni", "2b", 0, 0, 0.5], ["Pt", "4d", 0, 0.5, 0.25]], "relaxed_in": "r²SCAN", "starting_structure": "a calculated one from the Alexandria database"}, "values": {"mean_charges_e": {"Ti": 1.64, "Ni": 0.04, "Pt": -0.84}, "mean_basin_volumes_Å3": {"Ti": 8.7, "Ni": 11.3, "Pt": 17.9}}, "ground_state": {"method": "r²SCAN", "program": "our DFT code", "energy_above_hull_meV_per_atom": 19, "magnetic_order": "none"}, "notes_on_the_results": {"notes": ["The remaining notes are on the crystal's structure and ground state.", "The crystal lies 19 meV per atom above another structure of this formula, one from Alexandria in space group P4/mmm."]}, "run_times": {"this_property": ["Our DFT code, r²SCAN single point with Bader charges (4 atoms, 3,888 k-points): 20 s on 4 vCPUs (AMD EPYC)."]}}